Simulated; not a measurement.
{"material": "amorphous Zn₇₈Hf₂₂ oxide", "family": "amorphous oxide semiconductors", "design": {"base": "Zn", "second": "Hf", "second_percent": 22, "third": null, "third_percent": 0, "fourth": null, "fourth_percent": 0}, "nominal_atomic_percent": {"Hf": 9.91, "O": 54.95, "Zn": 35.14}, "method": "The learned potential PET-MAD-S 1.6 cooled 6 melts of about 101 atoms (starting temperature 3700 to 4400 K) at 81 to 97 K/ps, with its pressure corrected to DFT's, to 45% of their starting temperature, and then to 300 K in a few ps. r²SCAN+rVV10 then relaxed each glass's atoms and volume at 0 K. Springs kept the hot anions from pairing. So fast a quench leaves more disorder than a real glass has, and the composition may really crystallise or unmix. VASP then calculated the cells in r²SCAN+rVV10 at one k-point, without spin. A cell counts as relaxed if no force is over 0.15 eV/Å. A learned potential proposes how the ions follow a strain or a field, and directions in which it slides are pinned. That can leave one cell's modulus a fifth too high. The moduli are Voigt's averages, an upper bound. Neighbours are counted within 1.32 times the cation's usual distance to its three nearest anions, and their means are over the cations. The mean bond length averages each kind of bond's median. The formation energy is from the elements' crystals and molecules, whose runs had their own cutoff and k-meshes, with no correction. The electrons' responses are plain r²SCAN's. ε∞ is from our DFT code, by perturbation theory on a 3×3×3 mesh, with the cells as VASP had relaxed them. The ions' part of κ is VASP's, with Born charges from a finite field at one k-point. The spectrum is VASP's, of independent electrons on a 3×3×3 mesh, with the empty bands raised by HSE06's shift. Tauc's line is fitted where α is 30,000 to 200,000 per cm, and no gap is given where it ends well below the cells' lowest transitions. The index is at 633 nm, from our DFT code's ε∞, with that spectrum's dispersion.", "check_against_measurements": {"summary": "Against measurements on dense films and bulk glasses of oxides and oxynitrides, this method's mean error, and its root-mean-square error in a change, were: density 1% low and 5% (45 cases); Young's modulus 18% low and 21% (29 cases); index 1% high and 3% (34 cases); dielectric constant κ 3% low and 37% (76 cases); Tauc gap 13% low and 23% (31 cases, and 1 with no value). Over amorphous materials of all sorts, they were 1% high and 2% for 50 bond lengths, and 1% high and 13% for 53 coordination numbers. No formation energy or thermal conductivity was compared. Those cases had ε∞ from VASP's finite field at one k-point, so the index and κ with our DFT code's ε∞ haven't been compared with measurements.", "properties": {"density": {"bar": "met", "least_change_taken_as_resolved": "12%"}, "Young's modulus": {"bar": "missed, with an error in a change of 21% (23% among films), against a bar of 11% and 64% for predicting no change", "least_change_taken_as_resolved": "26%"}, "refractive index": {"bar": "missed, with an error in a change of 4.1% among films, against a bar of 3.5% and 19% for predicting no change", "least_change_taken_as_resolved": "7%"}, "dielectric constant κ": {"bar": "missed, with an error in a change of 37% (45% among films), against a bar of 15% and 90% for predicting no change", "least_change_taken_as_resolved": "57%"}, "mean bond length": {"bar": "missed, with an error in a change of 2.7% among films, against a bar of 2% and 22% for predicting no change", "least_change_taken_as_resolved": "4%"}, "mean coordination number": {"bar": "missed, with an error in a change of 13% (15% among films), against a bar of 10% and 69% for predicting no change", "least_change_taken_as_resolved": "17%"}}}, "density_g_per_cm3": {"mean": 6.74, "standard_error": 0.067, "cells": 6}, "youngs_modulus_gpa": {"mean": 97.614, "standard_error": 3.414, "cells": 6}, "refractive_index": {"mean": 2.072, "standard_error": 0.011, "cells": 4}, "static_dielectric_constant": {"mean": 15.972, "standard_error": 1.055, "cells": 4}, "mean_coordination": {"mean": 4.603, "standard_error": 0.05, "cells": 6}, "mean_bond_length_angstrom": {"mean": 2.016, "standard_error": 0.004, "cells": 6}, "formation_energy_ev_per_atom": {"mean": -2.164, "standard_error": 0.006, "cells": 6}, "reuss_lower_bound_on_youngs_modulus_gpa": 84.625, "neighbours": {"Hf": {"O": {"number": 6.133, "median_distance_angstrom": 2.096}}, "O": {"Hf": {"number": 1.108, "median_distance_angstrom": 2.096}, "Zn": {"number": 2.663, "median_distance_angstrom": 1.982}}, "Zn": {"O": {"number": 4.17, "median_distance_angstrom": 1.982}}}, "notes_on_the_results": {"remarks": ["HSE06's highest filled and lowest empty levels at Γ, which may be a defect's, lie 3.24, 3.23, 3.20, 3.15 eV apart in the cells. It puts the six levels on each side of the gap 1.26 eV further apart, on average, than r²SCAN does.", "No Tauc gap is given, since the fitted line ends below the cells' lowest transitions.", "The cells' own indices are 2.054, 2.088, 2.053, 2.092, and those cells' mean density is 6.677 g/cm³."]}, "run_times": ["r²SCAN response to a field in our DFT code, 4 runs (100 to 102 atoms): 31 to 37 s each on one H100."]}